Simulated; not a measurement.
{"formula": "In2AsP", "space_group": "I-42d", "property": "point defect", "of": {"defect": "P vacancy"}, "method": {"name": "DD-RSH-CAM supercell at one k-point, with the atoms held where r²SCAN+rVV10 left them after a search in PBEsol, and corrected for its size", "program": "VASP 6.6.1, with our DFT code for the band gap and the permittivities, our DFT code for the step to the valence-band top, and pydefect 0.10.1 for the correction", "known_error": "Seven anion vacancies' levels were 0.2 eV from measured ones on average. Any check of this hybrid's levels against measurement, here or in the notes, used r²SCAN's step from the supercell's highest filled level to the valence-band top. None was repeated with the hybrid's own step, which is used here. That step is calculated in our DFT code, and is taken to be the same in VASP."}, "notes": ["Charges from +3 to −3 were calculated, in a supercell of 48 atoms whose images lie 11.2 Å apart. There, at one mean-value k-point, away from Γ, VASP relaxed 19 defect structures with PBEsol, and then, with r²SCAN+rVV10, the best at each charge that the defect held. A relaxation stops, often at its first step in the second functional, once it is predicted to gain under 4 meV more in the first or 8 meV in the second, and that gain is counted. One that runs out of steps may have up to 50 meV left. The size correction (after Kumagai and Oba) uses a static permittivity of 13.9."], "caution": "Some of these results are doubtful; see the notes after them.", "values": {"host_band_gap_eV": 0.97, "stable_charges": [3, 1, -1], "further_charges_may_be_stable": true, "transition_levels": [{"charges": "+3/+1", "above_valence_band_eV": 0.05, "below_conduction_band_eV": 0.92}, {"charges": "+1/-1", "above_valence_band_eV": 0.83, "below_conduction_band_eV": 0.14}]}, "structure": {"cell": {"a": 5.984, "c": 11.958}, "sites": [["In", "8d", 0.2606, 0.25, 0.125], ["As", "4a", 0, 0, 0], ["P", "4b", 0, 0, 0.5]], "relaxed_in": "r²SCAN+rVV10", "starting_structure": "a calculated one from the Alexandria database"}, "ground_state": {"method": "r²SCAN+rVV10", "program": "our DFT code", "energy_above_hull_meV_per_atom": 2, "magnetic_order": "none"}, "notes_on_the_results": {"notes": ["VASP then ran DD-RSH-CAM on five of the defect's structures and on the perfect cell, with the atoms held. Those are the states that were stable in r²SCAN or might become so, and the hybrid hasn't tested any other charge. The valence-band top is the perfect cell's highest level, moved by DD-RSH-CAM's own step from its k-point to the true top, and the gap of 1.0 eV is DD-RSH-CAM's by our DFT code. The step from the perfect cell's highest filled level to the valence-band top is 0.19 eV, by two DD-RSH-CAM runs in our DFT code on r²SCAN+rVV10's structures: the perfect supercell at its one k-point, and the crystal's own cell on a k-mesh. Having only one k-point shifts that level, usually downwards through the exact exchange, and counting the step from it cancels that error. DD-RSH-CAM's share of exact exchange falls from 100% at short range to 9% at long range, which is the inverse of the crystal's electronic permittivity, and is half way between at 0.4 Å.", "As the Fermi level rises through the gap, the defect's charge goes from +3 to +1, then −1. (+3/+1) lies 0.05 eV above the valence-band top and 0.92 eV below the conduction-band bottom. It takes more than one electron at once (negative U), and there the charge +2 lies 0.19 eV higher. (+1/−1) lies 0.83 eV above the valence-band top and 0.14 eV below the conduction-band bottom. It takes more than one electron at once, but there the charge 0 lies 0.09 eV higher, so near that a negative U isn't shown.", "Counting from the valence-band top, the study from r²SCAN+rVV10's energies, in HSE06's gap of 0.9 eV, has (+1/−1) at 0.69 eV. That puts (+1/−1) 0.22 eV below HSE06's conduction-band bottom.", "At a charge of +3, its 4 nearest In (at first 2.55 Å away) move about 0.55 Å outwards. At a charge of +1, its 4 nearest In (at first 2.55 Å away) move by up to 0.3 Å outwards and 0.4 Å inwards. At a charge of −1, its 4 nearest In (at first 2.55 Å away) move about 0.3 Å inwards.", "That near the valence-band top, and at so high a charge, (+3/+1) may not lie in the gap at all, given the error of the correction for the cell's size.", "The remaining notes are on the crystal's structure and ground state.", "At its size, the gap in r²SCAN+rVV10 is typically 20 to 40% too narrow, by our tests, and can be under half the real one."]}, "run_times": {"this_property": ["Our DFT code, r²SCAN DFPT permittivity and Born charges with their ground state (8 atoms, 200 k-points, further k-points of its own for the field's response): 31 s on 16 vCPUs (AMD EPYC).", "Our DFT code, RPA@r²SCAN dielectric matrix at one q-point with its ground state (8 atoms, 4 k-points, 893 empty bands, 150 eV screening cutoff): 21 s on 16 vCPUs (AMD EPYC).", "Our DFT code, DD-RSH-CAM single point (8 atoms, 75 k-points): 63 s on 16 vCPUs (Intel Xeon).", "Our DFT code, r²SCAN single point, 2 runs (8 atoms): 8 s (75 k-points) and 11 s (200 k-points) on 4 vCPUs (AMD EPYC).", "Our DFT code, r²SCAN single point with band energies, 3 runs (8 atoms): from 8 s (147 k-points, bands at 3 k-points) to 22 s (147 k-points, bands at 70 k-points) on 4 vCPUs (AMD EPYC), summing to 42 s.", "Our DFT code, HSE06 single point (8 atoms, 75 k-points): 27 s on 16 vCPUs (AMD EPYC).", "Our DFT code, r²SCAN DFPT Γ-point phonons, permittivity and Born charges with their ground state (8 atoms, 200 k-points, further k-points of its own for the field's response): 44 s on 16 vCPUs (AMD EPYC).", "pydefect, finite-size charge corrections, 26 runs: 1 to 3 s each on 4 vCPUs, summing to 56 s.", "Our DFT code, DD-RSH-CAM single point of the perfect supercell for the step to the valence-band top (48 atoms, 1 k-point): 18 s on 16 vCPUs (Intel Xeon).", "Our DFT code, DD-RSH-CAM single point with band edges for the step to the valence-band top (8 atoms, 125 k-points): 19 s on 16 vCPUs (Intel Xeon).", "Its runs, timed or not, include those on the perfect crystal, and the semilocal search for the defect's structures."]}}